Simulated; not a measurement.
{"formula": "NiRuS4", "space_group": "P2_1/c", "property": "magnetic ground state among collinear orders", "method": {"name": "r²SCAN", "program": "dft", "known_error": "On insulators without a U in our tests, it told rightly whether a magnet has a net moment or is an antiferromagnet in 124 of 135, missed measured ordered moments by 0.4 μB on average, and gave an order to 9 of 22 that really have none. Its competing phases and elements may have used any of our builds. Put on one zero, their energies agreed within 0.13 meV per atom in nine of ten, but about one magnetic run in fifty ended in another state."}, "notes": ["The moments are spins alone, and a site's is that within a sphere whose radius is about 0.4 of its atom's shortest bond.", "A label such as S1 counts that element's sites, in the structure's order.", "r²SCAN's large moments can open a gap in a chalcogenide or pnictide of Fe, Co or Ni that is really a metal, as FeSe is, though a real gap may also be over twice as wide."], "caution": "Some of these results are doubtful; see the notes after them.", "structure": {"cell": {"a": 5.663, "b": 5.66, "c": 5.662, "beta": 89.88}, "sites": [["Ni", "2a", 0, 0, 0], ["Ru", "2d", 0.5, 0, 0.5], ["S", "4e", 0.1103, 0.1055, 0.604], ["S", "4e", 0.396, 0.6114, 0.6122]], "relaxed_in": "r²SCAN", "starting_structure": "a calculated one from the Materials Project"}, "values": {"magnetic_order": "antiferromagnetic", "kind_of_order_is_decided_in_this_method": true, "net_moment_μB_per_formula_unit": 0.0, "site_moments_μB": {"Ni": [1.24, -1.24], "S1": [0.1, -0.1, 0.0], "S2": [0.05, -0.05]}, "list_of_orders": [{"order": "the ground state's order (spins opposed in half of the Ni–Ni pairs at 4.00 Å and all at 5.67 Å)", "energy_meV_per_magnetic_atom": -66}, {"order": "spins opposed in 3/4 of the Ni–Ni pairs at 4.00 Å and half at 5.67 Å", "energy_meV_per_magnetic_atom": -63}, {"order": "spins opposed in all of the Ni–Ni pairs at 4.00 Å and none at 5.67 Å", "energy_meV_per_magnetic_atom": -62}, {"order": "spins opposed in all of the Ni–Ni pairs at 4.00 Å and 1/3 at 5.67 Å", "energy_meV_per_magnetic_atom": -62}, {"order": "parallel spins", "energy_meV_per_magnetic_atom": 0}]}, "ground_state": {"method": "r²SCAN", "program": "dft", "energy_above_hull_meV_per_atom": 14}, "notes_on_the_results": {"notes": ["By their coarse meshes of k-points, the list's energies can be several meV off.", "Spins are opposed in half of the Ni–Ni pairs at 4.00 Å and in all at 5.66 Å. The spins form alternating (1 1 −1) layers, 3.3 Å apart.", "This is the lowest state found from 12 collinear starts. The list's distances and energies, per Ni, are from rougher runs with fewer k-points, on the structure relaxed from parallel spins. With the two compared states relaxed and with the full k-points, this state lies 68 meV per Ni below parallel spins. The list leaves out further states, from −59 up. In the list, the state at 0 is a metal."]}}